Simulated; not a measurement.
{"title": "First ligand exchange, on hydroxylated anatase TiO₂(001), with 4.7 terminal OH per nm²: Ti(NEt₂)₄ binds at O–H and loses NEt₂ as HNEt₂", "sort": "first ligand exchange", "process": "Steps of this sort occur in a precursor's half-cycle of atomic layer deposition. These molecules and this surface are one of many combinations that were calculated for comparison, and need not be a working process.", "equation": "O–H* + Ti(NEt₂)₄ → O–Ti(NEt₂)₃* + HNEt₂", "notation": "A star marks what is bound to the surface. NEt₂ is diethylamido.", "surface": "hydroxylated anatase TiO₂(001), with 4.7 terminal OH per nm²", "molecules": ["Ti(NEt₂)₄, tetrakis(diethylamido)titanium", "HNEt₂, diethylamine"], "series": [{"series": "on several surfaces: Ti(NEt₂)₄ binds at X–H and loses NEt₂ as HNEt₂", "what_changes": "the surface", "here": "hydroxylated anatase TiO₂(001), with 4.7 terminal OH per nm²"}, {"series": "on hydroxylated anatase TiO₂(001), with 4.7 terminal OH per nm²: TiL₄ binds at O–H and loses L as HL", "what_changes": "the ligand L", "here": "NEt₂"}, {"series": "on hydroxylated anatase TiO₂(001), with 4.7 terminal OH per nm²: Ti(NEt₂)₄ loses one NEt₂ after another, the first as it arrives from the gas", "what_changes": "the number of ligands already lost", "here": 0}], "method": {"slab": "The slab was cut from the bulk crystal, with 4 trilayers, of which the lowest 2 are held. Split water has opened every third row of its Ti–O–Ti bridges, at places that were sought with the learned potential PET-MAD and ranked in r²SCAN+rVV10. Its back has the same ending, which is held too. The cell has r²SCAN+rVV10's own lattice constants. The spacing of the opened rows is this cell's, and the slab leaves out the real clean face's reconstruction. One OH in six gives no hydrogen bond. For this record DFT relaxed all but the 63 held atoms of the slab's 126 (Ti₃₆H₁₂O₇₈), in a periodic cell of 11.33 by 11.33 Å at 90° (1.28 nm²) that is 32.5 Å high.", "dft": "Plane-wave PAW DFT in our DFT code, with a cutoff of 540 eV (around which the plane waves fade out), a 2×2 mesh of k-points shifted from Γ by 0.5 and 0.5 of a step, Gaussian smearing of 0.01 eV and a dipole correction. Each gas is one molecule in a box, at the same cutoff. Structures were converged on r²SCAN+rVV10's own forces, to 0.03 eV/Å unless a doubt says otherwise, by our optimiser, in which a learned potential only chooses the next point. Each energy is then a single point with a search for lower electronic states, magnetic ones included. The values in HSE06-D3(BJ), rev-vdW-DF2 and RPBE are such single points on r²SCAN+rVV10's structures, and not those methods' own minima or saddles. RPBE has no dispersion term, so can put a state that dispersion binds, as it does a large adsorbed molecule, far too high.", "search": "Paths were searched with the potential PET-MAD (PET-MAD-S 1.6, learned from r²SCAN without spin), with D3(BJ) added. From 26 choices of reacting atoms it relaxed 323 poses with the bonds half made, tried to climb from 36 of them to saddles, and drove the bonds from 20 other starts, and found 36 paths, repeats included. The choices were of these sorts: at an OH bonded to one Ti, with that group's own hydrogen; at an OH bonded to one Ti, with the proton of a neighbour, an OH bonded to one Ti; at an OH bonded to one Ti, with that group's own hydrogen, from a start that also touches an OH bonded to one Ti; at an OH bonded to one Ti, with that group's own hydrogen, from a start that also touches an O atom bonded to three Ti. A second learned potential made 178 further searches for saddles and relaxed 200 poses of the adsorbed gas. 2 of the lowest paths were then tried in DFT. The record gives one that runs downhill from the gas if there is one, and otherwise the lowest, preferring those without side reactions. A lower path, or another reaction altogether, may exist. Any barrier between the gas and the path's start wasn't searched for in DFT.", "warnings": "The optimiser's points go through the program's interface for dynamics, which can warn of a trajectory's energy whenever the search jumps to an unrelated structure. A real change of electronic state at a given structure shows against its single point, and is then listed as a doubt."}, "known_errors": ["This sort of step missed our check against measurements. Against 4 measured apparent activation energies, of silanes with silica's OH and of water with Al–CH₃, with zero-point terms added, r²SCAN+rVV10 was off by 0.27 eV on average (31% of their mean size), and too low in 2. On the same structures the error was 0.26 eV (30%) in HSE06-D3(BJ), 0.28 eV (33%) in rev-vdW-DF2, 0.48 eV (56%) in RPBE. Of 5 differences over 0.3 eV between those cases, r²SCAN+rVV10 had the right sign in 3, and was off by 0.45 eV (55%) on average. One reference was measured in supercritical CO₂, and one is our slope through two measured rates. No barrier of a metal precursor, or on a nitride, was checked. As a rough test of energies, one molecule's ligand exchanges in r²SCAN+rVV10 released this share of a whole cycle's measured heat, which includes the film's condensation: 72% for Al₂O₃.", "In 97 random steps of this kind, searched with one potential, a second search with twice the tries found a path more than 0.1 eV lower, or one with no barrier, in 16, where barriers averaged 0.9 eV. Three slower ones hadn't ended, and neither search can find a mechanism that wasn't among its routes.", "On our structures, mostly of non-metals, VASP's single points repeated 133 of r²SCAN+rVV10's barriers to 0.008 eV on average (1% of their mean size), and 159 reaction energies to 0.012 eV (1%). A finer k-mesh moved such values by under 0.01 eV on average (under 1%), and by 0.17 eV at most.", "Energies are electronic ones, extrapolated to no smearing, with no zero-point, thermal or entropy terms and no spin–orbit coupling. They hold for this slab and coverage, and the slab's size wasn't varied for this case."], "doubts": ["Some of these results are doubtful; see the notes after them."], "reacting_bonds": {"site_and_mechanism": "at an OH bonded to one Ti, with that group's own hydrogen", "bonds_to_form": ["H126–N145", "Ti127–O123"], "bonds_to_break": ["O123–H126"], "bonds_free_to_break_or_stay": ["Ti127–N145"]}, "outcome": "No saddle was found. The path rose to a shallow minimum 0.23 eV above its start. So as far as it was followed, the step needs only the rise to the products apart. The rest of the way to the gas wasn't calculated.", "values": [{"quantity": "rise with no saddle", "definition": "The energy of the products apart less that of the path's start. r²SCAN+rVV10 found no saddle on the way. The other methods didn't test for one.", "eV": {"r²SCAN+rVV10": 0.5, "HSE06-D3(BJ)": 0.49, "rev-vdW-DF2": 0.47, "RPBE": -0.48}, "agreement": "The slab's 3 methods with dispersion span 0.03 eV, or 6% of r²SCAN+rVV10's value. RPBE, without dispersion, has the opposite sign to r²SCAN+rVV10."}, {"quantity": "largest rise", "definition": "Each method's own largest rise from one state to a later one, between the reactants and the products, among the states that it calculated. In r²SCAN+rVV10 it's from the path's start to the products apart.", "eV": {"r²SCAN+rVV10": 0.5, "HSE06-D3(BJ)": 0.49, "rev-vdW-DF2": 0.47, "RPBE": 0.92}, "agreement": "The slab's 3 methods with dispersion span 0.03 eV, or 6% of r²SCAN+rVV10's value."}, {"quantity": "reaction energy", "definition": "The energy of the products apart less that of the reactants apart. It's negative where the step releases energy. The surface after was relaxed from this path's end, and may not be in its lowest form.", "eV": {"r²SCAN+rVV10": -1.54, "HSE06-D3(BJ)": -1.74, "rev-vdW-DF2": -1.35, "RPBE": -0.32}, "agreement": "The slab's 3 methods with dispersion agree on the sign, and span 0.39 eV, or 25% of r²SCAN+rVV10's value. RPBE, without dispersion, has the same sign as r²SCAN+rVV10."}, {"quantity": "reaction energy to the lowest product found", "definition": "The same equation's energy, to the lowest product of a separate search over sites and conformers, which a learned potential proposed and DFT relaxed. No path to that product was calculated. This case's series take this value. Its route or site, before it relaxed: at an OH bonded to one Ti, with that group's own hydrogen. In it O119 is bonded to Ti108 and Ti127; Ti127 is bonded to N175, N160, N145 and O119.", "eV": {"r²SCAN+rVV10": -1.93, "HSE06-D3(BJ)": -2.11, "rev-vdW-DF2": -1.74, "RPBE": -0.68}, "agreement": "The slab's 3 methods with dispersion agree on the sign, and span 0.37 eV, or 19% of r²SCAN+rVV10's value. RPBE, without dispersion, has the same sign as r²SCAN+rVV10."}, {"quantity": "reaction energy before anything leaves", "definition": "The energy of the path's end less that of the reactants apart.", "eV": {"r²SCAN+rVV10": -1.81, "HSE06-D3(BJ)": -1.84, "rev-vdW-DF2": -1.51, "RPBE": 0.92}, "agreement": "The slab's 3 methods with dispersion agree on the sign, and span 0.33 eV, or 18% of r²SCAN+rVV10's value. RPBE, without dispersion, has the opposite sign to r²SCAN+rVV10."}, {"quantity": "desorption energy of what leaves", "definition": "The energy of the products apart less that of the path's end. It includes the surface's relaxation afterwards, and no barrier to it was searched for.", "eV": {"r²SCAN+rVV10": 0.27, "HSE06-D3(BJ)": 0.1, "rev-vdW-DF2": 0.16, "RPBE": -1.24}, "agreement": "The slab's 3 methods with dispersion agree on the sign, and span 0.17 eV, or 63% of r²SCAN+rVV10's value. RPBE, without dispersion, has the opposite sign to r²SCAN+rVV10."}], "states": {"about": "All of these are r²SCAN+rVV10's, unless a key names another method. An atom's number is its place in the cell, and a bonded neighbour is any atom within about 1.3 times the sum of the covalent radii, which at a saddle can be a mere contact. Energies count from the surface before the step, with any arriving gas far away. Stiff vibrations are the harmonic ones above 1300 cm⁻¹, of the atoms around the reacting bonds alone. A slab's gap and edges are those of the whole thin slab at its k-points, surface states and underside included, so they aren't the material's own. Those points omit Γ, so they can overstate even the slab's gap, and serve only to compare states. Where a molecule has no bound empty level, its LUMO is a state of its box. The dipole is the whole cell's, and is positive where its positive end is on top.", "in_order": [{"state": "the surface before the step", "is": "a minimum", "lengths_Å": {"O123–H126": 0.96}, "stiff_vibrations_per_cm": [3814], "bonded_neighbours_Å": {"O123": "H126 0.96, Ti106 1.85", "H126": "O123 0.96"}, "bader_charges_e": {"O123": -1.17, "H126": 0.61}, "gap_eV": {"r²SCAN+rVV10": 3.1, "HSE06-D3(BJ)": 4.25}, "band_edges_from_the_vacuum_eV": {"r²SCAN+rVV10": {"highest_filled": -8.0, "lowest_empty": -4.9}, "HSE06-D3(BJ)": {"highest_filled": -8.79, "lowest_empty": -4.54}}, "dipole_e_Å": 0.01}, {"state": "the arriving gas", "is": "a molecule of TiC₁₆H₄₀N₄", "lengths_Å": {"Ti127–N145": 1.91}, "bonded_neighbours_Å": {"Ti127": "N145 1.91, N160 1.91, N175 1.92, N130 1.92", "N145": "C146 1.45, C144 1.46, Ti127 1.91"}, "bader_charges_e": {"Ti127": 2.07, "N145": -1.22}, "homo_lumo_gap_eV": {"r²SCAN+rVV10": 3.27, "HSE06-D3(BJ)": 4.38}}, {"state": "the path's start", "is": "a minimum", "energy_eV": -2.04, "lengths_Å": {"H126–N145": 1.05, "Ti127–O123": 4.12, "O123–H126": 1.71, "Ti127–N145": 2.14}, "bonded_neighbours_Å": {"O123": "Ti106 1.70", "H126": "N145 1.05", "Ti127": "N175 1.87, N130 1.88, N160 1.91, N145 2.14", "N145": "H126 1.05, C146 1.49, C144 1.49, Ti127 2.14"}, "bader_charges_e": {"O123": -1.08, "H126": 0.47, "Ti127": 2.04, "N145": -1.17, "sum over the atoms from the gas": 0.42}, "gap_eV": {"r²SCAN+rVV10": 1.72, "HSE06-D3(BJ)": 2.69}, "dipole_e_Å": 1.27}, {"state": "the path's end", "is": "a minimum", "energy_eV": -1.81, "lengths_Å": {"H126–N145": 1.02, "Ti127–O123": 2.49, "O123–H126": 2.28, "Ti127–N145": 2.24}, "bonded_neighbours_Å": {"O123": "Ti106 1.73, Ti127 2.49", "H126": "N145 1.02", "Ti127": "N130 1.87, N175 1.89, N160 1.94, N145 2.24, O123 2.49", "N145": "H126 1.02, C146 1.48, C144 1.49, Ti127 2.24"}, "bader_charges_e": {"O123": -1.12, "H126": 0.4, "Ti127": 2.07, "N145": -1.11}, "gap_eV": {"r²SCAN+rVV10": 0.68, "HSE06-D3(BJ)": 1.58}, "dipole_e_Å": 0.82}, {"state": "the surface after the step", "is": "a minimum", "lengths_Å": {"Ti127–O123": 1.96}, "bonded_neighbours_Å": {"O123": "Ti106 1.78, Ti127 1.96", "Ti127": "N175 1.89, N130 1.90, N160 1.90, O123 1.96"}, "bader_charges_e": {"O123": -1.17, "Ti127": 2.09}, "gap_eV": {"r²SCAN+rVV10": 0.74, "HSE06-D3(BJ)": 1.64}, "band_edges_from_the_vacuum_eV": {"r²SCAN+rVV10": {"highest_filled": -4.95, "lowest_empty": -4.21}, "HSE06-D3(BJ)": {"highest_filled": -5.54, "lowest_empty": -3.9}}, "dipole_e_Å": 0.49}, {"state": "the leaving gas", "is": "a molecule of C₄H₁₁N", "lengths_Å": {"H126–N145": 1.02}, "bonded_neighbours_Å": {"H126": "N145 1.02", "N145": "H126 1.02, C146 1.46, C144 1.46"}, "bader_charges_e": {"H126": 0.33, "N145": -1.04}, "homo_lumo_gap_eV": {"r²SCAN+rVV10": 5.15, "HSE06-D3(BJ)": 5.58}}]}, "structures": {"about": "Positions in Å of the reacting groups and the atoms that hold them, with the vacuum along +z. The slab is periodic in its plane, so two bonded atoms may be printed a cell apart. The minima and saddles are r²SCAN+rVV10's.", "the path's start": "Ti106 11.32 1.40 15.57; O123 11.36 2.45 16.91; H126 11.25 2.02 18.56; Ti127 10.82 0.04 20.21; C128 14.68 -0.20 19.35; C129 13.29 -0.45 18.80; N130 12.35 -0.96 19.79; C131 12.72 -2.22 20.44; C132 12.95 -3.37 19.46; H133 14.65 0.42 20.25; H134 15.29 0.30 18.60; H135 15.18 -1.14 19.62; H136 13.34 -1.14 17.95; H137 12.89 0.48 18.37; H138 11.92 -2.48 21.13; H139 13.62 -2.08 21.05; H140 12.08 -3.51 18.81; H141 13.82 -3.19 18.82; H142 13.12 -4.29 20.01; C143 9.24 3.35 20.90; C144 9.84 3.04 19.54; N145 10.98 2.08 19.57; C146 12.17 2.58 20.32; C147 13.03 3.55 19.52; H148 9.91 3.96 21.51; H149 9.01 2.44 21.46; H150 8.32 3.92 20.75; H151 10.17 3.96 19.04; H152 9.09 2.60 18.88; H153 11.82 3.03 21.25; H154 12.78 1.72 20.60; H155 12.45 4.42 19.19; H156 13.43 3.06 18.63; H157 13.86 3.90 20.13; C158 11.76 1.24 23.91; C159 11.71 0.05 22.96; N160 10.53 0.03 22.10; C161 9.30 -0.29 22.80; C162 9.14 -1.77 23.11; H163 11.71 2.19 23.36; H164 12.69 1.23 24.49; H165 10.94 1.23 24.63; H166 11.78 -0.88 23.54; H167 12.60 0.07 22.32; H168 8.45 0.04 22.18; H169 9.23 0.30 23.72; H170 9.15 -2.35 22.19; H171 8.20 -1.96 23.63; H172 9.95 -2.13 23.75; C173 6.93 -0.87 20.00; C174 8.12 -0.07 19.47; N175 9.37 -0.81 19.38; C176 9.34 -2.01 18.56; C177 9.17 -3.31 19.34; H178 6.65 -1.65 19.30; H179 6.07 -0.20 20.12; H180 7.15 -1.33 20.96; H181 7.86 0.34 18.49; H182 8.28 0.80 20.13; H183 8.54 -1.91 17.83; H184 10.28 -2.06 18.00; H185 9.18 -4.16 18.64; H186 9.98 -3.45 20.05; H187 8.22 -3.34 19.88", "the path's end": "Ti106 11.32 1.39 15.68; O123 11.29 2.25 17.18; H126 11.69 3.97 18.62; Ti127 11.19 1.62 19.59; C128 15.13 1.98 19.85; C129 14.00 1.58 18.91; N130 12.90 0.88 19.54; C131 13.22 -0.42 20.13; C132 13.81 -1.41 19.13; H133 14.77 2.61 20.67; H134 15.89 2.54 19.30; H135 15.61 1.11 20.29; H136 14.40 0.96 18.10; H137 13.60 2.48 18.42; H138 12.30 -0.83 20.55; H139 13.91 -0.30 20.97; H140 13.19 -1.48 18.23; H141 14.81 -1.12 18.81; H142 13.88 -2.40 19.58; C143 8.84 4.60 20.24; C144 9.84 4.51 19.10; N145 11.12 3.85 19.46; C146 11.86 4.53 20.55; C147 12.28 5.95 20.21; H148 9.18 5.28 21.02; H149 8.66 3.63 20.70; H150 7.90 4.98 19.84; H151 10.04 5.51 18.71; H152 9.42 3.95 18.26; H153 11.24 4.49 21.44; H154 12.74 3.92 20.76; H155 11.42 6.61 20.08; H156 12.87 5.98 19.29; H157 12.89 6.35 21.01; C158 11.96 2.61 23.66; C159 12.09 1.63 22.50; N160 11.00 1.65 21.53; C161 9.68 1.51 22.13; C162 9.49 0.24 22.96; H163 11.85 3.64 23.32; H164 12.85 2.55 24.29; H165 11.10 2.38 24.30; H166 12.20 0.62 22.92; H167 13.02 1.84 21.96; H168 8.94 1.52 21.34; H169 9.46 2.39 22.77; H170 9.70 -0.64 22.35; H171 8.45 0.17 23.31; H172 10.14 0.22 23.83; C173 7.40 0.45 19.24; C174 8.73 1.00 18.73; N175 9.92 0.29 19.16; C176 9.98 -1.12 18.82; C177 9.53 -2.08 19.92; H178 7.23 -0.56 18.86; H179 6.58 1.08 18.89; H180 7.37 0.42 20.34; H181 8.70 1.03 17.64; H182 8.81 2.05 19.05; H183 9.37 -1.29 17.92; H184 11.01 -1.36 18.54; H185 9.51 -3.10 19.52; H186 10.23 -2.06 20.76; H187 8.54 -1.84 20.30"}, "notes_on_the_results": {"doubts": ["The path's start is a minimum at -2.04 eV in r²SCAN+rVV10, in which O123–H126 parted already. No saddle was located for that, and the path covers only the way on from there.", "Another proposed path, which might be lower, came to nothing in DFT. The path has a hump, at which no saddle was found.", "One of the potential's lowest adsorbed complexes reacted as DFT relaxed it, by this step or another, so there may be a way with no barrier, or a deeper well before the saddle.", "In the path's start the molecule comes within 2.5 Å of its periodic image, so the values are those of a crowded layer."]}, "run_times": ["search for the step's paths with the learned potential PET-MAD and D3(BJ) (187 atoms): 13,990 s on 16 vCPUs (Intel Xeon).", "first guesses at the step's saddles with the learned potential PET-MAD and D3(BJ) (187 atoms): 1,043 s on 16 vCPUs (Intel Xeon).", "searches for saddles and their ends with a learned potential, and not DFT, 3 runs (187 atoms): 51 to 726 s each on one shared H100.", "turning groups about their bonds, with no energies: 7 s on 4 vCPUs (AMD EPYC).", "relaxations with a learned potential, and not DFT, 2 runs (171 to 187 atoms): 58 to 79 s each on one shared H100.", "checks of the proposed structures with the learned potential PET-MAD and D3(BJ), 2 runs (187 atoms): 180 to 565 s each on 8 vCPUs (AMD EPYC).", "r²SCAN+rVV10 relaxation in our DFT code, with the learned potential PET-MAD choosing the steps, 11 runs (126 to 187 atoms): 84 to 1,523 s each on 16 vCPUs (AMD EPYC, Intel Xeon).", "r²SCAN+rVV10 single point in our DFT code, with a search for lower electronic states, 13 runs (126 to 187 atoms): 269 to 1,843 s each on 16 vCPUs (AMD EPYC, Intel Xeon, Intel Xeon 6975P-C).", "r²SCAN+rVV10 relaxation of a molecule in our DFT code, with the learned potential PET-MAD choosing the steps (61 atoms): 86 s on 16 vCPUs (AMD EPYC).", "r²SCAN+rVV10 single point of a molecule in our DFT code, with a search for lower electronic states (61 atoms): 50 s on 16 vCPUs (AMD EPYC).", "r²SCAN+rVV10 search for saddles and their ends in our DFT code, with the learned potential PET-MAD choosing the steps (187 atoms): 34,655 s on 16 vCPUs (Intel Xeon).", "search for the lowest product with the learned potential PET-MAD and D3(BJ) (187 atoms): 1,409 s on 16 vCPUs (AMD EPYC).", "r²SCAN+rVV10 relaxation of a molecule in our DFT code, with the learned potential PET-MAD choosing the steps, 2 runs (16 atoms): 46 to 102 s each on 8 vCPUs (Intel Xeon).", "r²SCAN+rVV10 single point of a molecule in our DFT code, with a search for lower electronic states, 2 runs (16 atoms): 52 to 122 s each on 8 vCPUs (Intel Xeon).", "rev-vdW-DF2 single point in our DFT code, with a search for lower electronic states, 2 runs (126 to 171 atoms): 136 to 595 s each on 16 vCPUs (AMD EPYC, Intel Xeon 6975P-C).", "RPBE single point in our DFT code, with a search for lower electronic states, 2 runs (126 to 171 atoms): 183 to 529 s each on 16 vCPUs (AMD EPYC, Intel Xeon 6975P-C).", "HSE06-D3(BJ) single point in our DFT code, with a search for lower electronic states (171 atoms): 44 s on one H100.", "rev-vdW-DF2 single point of a molecule in our DFT code, with a search for lower electronic states (61 atoms): 73 s on 16 vCPUs (AMD EPYC 9755).", "RPBE single point of a molecule in our DFT code, with a search for lower electronic states (61 atoms): 131 s on 16 vCPUs (Intel Xeon).", "HSE06-D3(BJ) single point of a molecule in our DFT code, with a search for lower electronic states (61 atoms): 13 s on one H100.", "rev-vdW-DF2 single point of a molecule in our DFT code, with a search for lower electronic states (16 atoms): 77 s on 8 vCPUs (Intel Xeon).", "RPBE single point of a molecule in our DFT code, with a search for lower electronic states (16 atoms): 44 s on 8 vCPUs (Intel Xeon).", "HSE06-D3(BJ) single point of a molecule in our DFT code, with a search for lower electronic states (16 atoms): 76 s on 8 vCPUs (Intel Xeon).", "HSE06-D3(BJ) single point in our DFT code, with a search for lower electronic states (126 atoms): 34 s on one H200.", "rev-vdW-DF2 single points on 3 structures in our DFT code, with a search for lower electronic states (187 atoms): 2,625 s on 16 vCPUs (Intel Xeon).", "RPBE single points on 3 structures in our DFT code, with a search for lower electronic states (187 atoms): 2,403 s on 16 vCPUs (Intel Xeon).", "HSE06-D3(BJ) single points on 3 structures in our DFT code, with a search for lower electronic states (187 atoms): 144 s on one H100.", "r²SCAN+rVV10 force constants by finite differences in our DFT code, 5 runs (61 to 187 atoms): 533 to 5,453 s each on 16 vCPUs (AMD EPYC, Intel Xeon, Intel Xeon 6975P-C).", "r²SCAN+rVV10 force constants by finite differences in our DFT code (16 atoms): 563 s on 8 vCPUs (Intel Xeon)."]}